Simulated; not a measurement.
{"formula": "Au3ScO6", "space_group": "P-1", "property": "point defect", "of": {"defect": "Mg on Sc's site"}, "method": {"name": "HSE06 supercell at one k-point, with the atoms held where r²SCAN left them after a search in PBEsol, and corrected for its size", "program": "VASP 6.6.1, with our DFT code for the band gap and the permittivities, and pydefect 0.10.1 for the correction", "known_error": "Only two deep acceptors' levels were checked, which were 0.06 and 0.13 eV deeper than measured; it binds localised holes less deeply than our study in r²SCAN, by up to 2 eV in the widest gaps."}, "notes": ["Charges from +1 to −1 were calculated, in a supercell of 60 atoms whose images lie 9.6 Å apart. There, at one mean-value k-point, away from Γ, VASP relaxed eight defect structures with PBEsol, and then, with r²SCAN, the best at each charge that the defect held. A relaxation stops, often at its first step in the second functional, once it is predicted to gain under 4 meV more in the first or 8 meV in the second, and that gain is counted. One that runs out of steps may have up to 50 meV left. The size correction (after Kumagai and Oba) uses a static permittivity of 9.4 to 12.9 by axis.", "Only the nearest neighbours are listed, so longer bonds may be left out.", "The remaining notes are on the crystal's structure and ground state.", "In our tests on compounds of Rh, Ir, Pd, Pt or Au with oxygen or a halogen, the gap in r²SCAN was typically 30 to 50% narrower than HSE06's, which may itself be too wide."], "caution": "Some of these results are doubtful; see the notes after them.", "values": {"host_band_gap_eV": 2.54, "stable_charges": [0, -1], "further_charges_may_be_stable": true, "transition_levels": [{"charges": "0/-1", "above_valence_band_eV": null, "below_conduction_band_eV": null}]}, "structure": {"cell": {"a": 4.367, "b": 5.727, "c": 5.832, "alpha": 67.9, "beta": 87.1, "gamma": 90.82}, "sites": [["Au", "1a", 0, 0, 0], ["Au", "1e", 0.5, 0.5, 0], ["Au", "1f", 0.5, 0, 0.5], ["Sc", "1g", 0, 0.5, 0.5], ["O", "2i", 0.1793, 0.1435, 0.6517], ["O", "2i", 0.2393, 0.6884, 0.154], ["O", "2i", 0.3172, 0.6549, 0.6745]], "relaxed_in": "r²SCAN", "starting_structure": "a guess, made by putting other elements into another crystal's structure, and relaxing or resizing it with learned potentials"}, "ground_state": {"method": "r²SCAN", "program": "our DFT code", "energy_above_hull_meV_per_atom": 0, "magnetic_order": "none"}, "notes_on_the_results": {"notes": ["VASP then ran HSE06 on three of the defect's structures and on the perfect cell, with the atoms held. Those are the states that were stable in r²SCAN or might become so, and the hybrid hasn't tested any other charge. The valence-band top is the perfect cell's highest level, moved by r²SCAN's step from its k-point to the true top, and the gap of 2.5 eV is HSE06's by our DFT code. These values leave out spin–orbit coupling, which narrows the ground state's gap by 0.02 eV.", "A carrier is widely spread in the hybrid. In so small a cell its exchange with itself and the size correction then make its level too deep, so that isn't settled. In our tests such acceptors came out 0.15 to 0.35 eV deeper than measured.", "As the Fermi level rises through the gap, the defect's charge goes from 0 to −1. (0/−1) isn't settled, and came out 0.36 eV above the valence-band top and 2.18 eV below the conduction-band bottom. No positive state was found to be stable in the gap (but no starting structure put a second hole into the first one's distortion).", "Counting from the valence-band top, the study from r²SCAN's energies, in the same gap, has (0/−1) at 0.36 eV. That study's energy at a charge of 0 isn't plain r²SCAN's, whose self-interaction tends to spread a carrier. The trapped hole's energy is taken from its orbital, as calculated in the same structure without that carrier.", "At a charge of −1, it has 6 O at 2.04 to 2.13 Å, where Sc had 6 O at 2.08 to 2.13 Å. At a charge of 0, with one unpaired electron and 30% of the atoms' spin on four O, it has 6 O at 2.05 to 2.13 Å, where Sc had 6 O at 2.08 to 2.13 Å.", "At a charge of 0 a carrier has a wide orbital, which in so small a cell gains up to 0.16 eV too much by exchange with itself, so it may be bound that much less. With self-interaction taken out, the study in r²SCAN traps a hole 0.36 eV from the valence-band top, at a charge of 0. Methods can differ by half an eV or more on such a carrier, even on one structure.", "HSE06 often makes so wide a gap too narrow, by a few tenths of an eV or, in the widest, by over 2 eV, so levels may lie further from one edge or both than is given, and one just inside the true gap may be missed."]}, "run_times": {"this_property": ["Our DFT code, r²SCAN single point (10 atoms, 72 k-points): 9 s on 4 vCPUs (AMD EPYC).", "Our DFT code, HSE06 single point with band energies (10 atoms, 120 k-points, bands at 4 k-points): 76 s on 16 vCPUs (AMD EPYC).", "Our DFT code, r²SCAN single point with band energies (10 atoms, 140 k-points, bands at 4 k-points): 14 s on 4 vCPUs (AMD EPYC).", "Our DFT code, r²SCAN DFPT Γ-point phonons, permittivity and Born charges with their ground state (10 atoms, 180 k-points, further k-points of its own for the field's response): 63 s on 16 vCPUs (AMD EPYC).", "pydefect, finite-size charge corrections, 12 runs: 2 to 3 s each on 4 vCPUs (AMD EPYC), summing to 26 s.", "Its runs, timed or not, include those on the perfect crystal, and the semilocal search for the defect's structures."]}}